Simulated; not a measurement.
{"formula": "Sr2BN2F", "space_group": "Pnma", "property": "lattice thermal conductivity", "of": {"temperature_K": 300}, "method": {"name": "the phonons' Boltzmann equation with three-phonon, four-phonon and isotope scattering, and wave-like tunnelling between branches, on forces from r²SCAN", "program": "The DFT code, phono3py 4.13 and FourPhonon 1.3, with our own scripts for the force constants", "known_error": "In our test of r²SCAN near 300 K on 44 crystals that are bonded in three dimensions, it lay typically 13% above single crystals' measured values and 50% above polycrystals', and one in ten was off by a factor of 2."}, "notes": ["The conductivity is a mean over directions, for the perfect lattice as it is at 0 K, whether or not that survives to this temperature.", "The force constants were fitted to the forces in 58 randomly displaced supercells, with Born charges found by perturbation theory with r²SCAN.", "The strongest bonds set the cubic forces' share, which says little of a loosely held atom.", "The carriers' medians are weighted by the heat that each mode carries, and that of the free path needn't be the product of the other two. These medians follow whichever modes still carry the heat, so more scattering can raise them.", "The carriers' speed along a direction is only its part that way, and the figures that name no direction are of the mean.", "Branches are counted from the lowest at each wavevector.", "The phonons' mesh has 275 wavevectors, and a listed mode's share of the heat is that of all its equivalent wavevectors together. The modes nearest Γ also stand for the longer waves that the mesh misses, so their shares, and those of the lowest frequencies, depend on the mesh. The four-phonon rates are sampled at random, so the lifetime and share of a mode that is scattered mostly that way can be far off.", "Tunnelling between branches is in the conductivity, and is left out of the shares of the heat and of the medians.", "The grains' walls are taken to scatter every phonon. The values by axis within one grain have the bulk crystal's tunnelling.", "An element's sites are numbered in the order in which the structure lists them.", "Wavevectors q are in the reciprocal axes of the conventional cell.", "The remaining notes are on the crystal's structure and ground state.", "The gap in r²SCAN is typically 20 to 30% too narrow, by our tests."], "values": {"conductivity_W_per_m_K": 3.0, "conductivity_by_axis_W_per_m_K": {"a": 2.7, "b": 4.4, "c": 1.9}, "isotopically_pure_conductivity_W_per_m_K": 3.0, "conductivity_in_100_nm_grains_W_per_m_K": 2.3, "conductivity_by_axis_within_one_100_nm_grain_W_per_m_K": {"a": 2.0, "b": 3.5, "c": 1.5}, "frequency_below_which_heat_is_carried_in_100_nm_grains_cm-1": {"50%": 65, "90%": 148}, "percent_of_heat_by_the_lowest_three_branches_in_100_nm_grains": 44, "lattice_thermal_diffusivity_mm2_per_s": 1.5, "isochoric_heat_capacity_MJ_per_m3_K": 1.97, "heat_carriers": {"median_free_path_nm": 17, "median_speed_km_per_s": 2.4, "median_lifetime_ps": 7.0, "percent_of_heat_capacity_that_carries_half_the_heat": 1.3}, "heat_carriers_along_the_best_direction": {"median_speed_km_per_s": 1.9, "median_lifetime_ps": 5.3, "percent_of_heat_capacity_that_carries_half_the_heat": 1.3}, "heat_carriers_along_the_worst_direction": {"median_speed_km_per_s": 1.6, "median_lifetime_ps": 10, "percent_of_heat_capacity_that_carries_half_the_heat": 0.36}, "frequency_below_which_heat_is_carried_cm-1": {"50%": 52, "90%": 136}, "percent_of_heat_by_frequency_cm-1": {"0 to 40": 32, "40 to 60": 26, "60 to 80": 10, "80 to 100": 9, "100 to 120": 7, "120 to 140": 6, "140 to 160": 3, "160 to 180": 3, "over 180": 4}, "percent_of_heat_by_branch": {"1": 18, "2": 20, "3": 14, "4": 13, "5": 3, "6": 3, "7 to 72": 29}, "modes_that_carry_the_most_heat": [{"branch": 3, "at": "q = (1/5, 0, 0)", "equivalent_wavevectors": 2, "frequency_cm-1": 35, "speed_km_per_s": 5.0, "lifetime_ps": 35, "percent_of_heat": 4.3}, {"branch": 3, "at": "q = (0, 1/11, 0)", "equivalent_wavevectors": 2, "frequency_cm-1": 42, "speed_km_per_s": 5.3, "lifetime_ps": 24, "percent_of_heat": 4.0}, {"branch": 2, "at": "q = (1/5, 1/11, 0)", "equivalent_wavevectors": 4, "frequency_cm-1": 28, "speed_km_per_s": 2.5, "lifetime_ps": 49, "percent_of_heat": 3.0}, {"branch": 4, "at": "q = (0, 1/11, 1/5)", "equivalent_wavevectors": 4, "frequency_cm-1": 47, "speed_km_per_s": 4.7, "lifetime_ps": 14, "percent_of_heat": 2.9}, {"branch": 4, "at": "q = (1/5, 1/11, 0)", "equivalent_wavevectors": 4, "frequency_cm-1": 55, "speed_km_per_s": 5.1, "lifetime_ps": 11, "percent_of_heat": 2.6}, {"branch": 4, "at": "q = (0, 0, 1/5)", "equivalent_wavevectors": 2, "frequency_cm-1": 34, "speed_km_per_s": 4.9, "lifetime_ps": 22, "percent_of_heat": 2.5}, {"branch": 2, "at": "q = (0, 1/11, 1/5)", "equivalent_wavevectors": 4, "frequency_cm-1": 30, "speed_km_per_s": 3.1, "lifetime_ps": 26, "percent_of_heat": 2.4}, {"branch": 1, "at": "q = (1/5, 1/11, 1/5)", "equivalent_wavevectors": 8, "frequency_cm-1": 26, "speed_km_per_s": 2.4, "lifetime_ps": 20, "percent_of_heat": 1.8}], "heat_capacity_weighted_anharmonic_linewidth_percent_of_frequency": 2.5, "cubic_forces_at_classical_thermal_displacements_percent_of_harmonic": 18, "four_phonon_percent_of_heat_carrying_phonons_scattering": 20, "tunnelling_percent_of_conductivity": 10}, "structure": {"cell": {"a": 9.865, "b": 3.908, "c": 10.197}, "sites": [["Sr", "4c", 0.0262, 0.25, 0.1616], ["Sr", "4c", 0.1767, 0.25, 0.5201], ["B", "4c", 0.2289, 0.25, 0.8276], ["N", "4c", 0.1472, 0.25, 0.9337], ["N", "4c", 0.3173, 0.25, 0.7293], ["F", "4c", 0.4538, 0.25, 0.1005]], "relaxed_in": "r²SCAN", "starting_structure": "a measured one from the Crystallography Open Database"}, "ground_state": {"method": "r²SCAN", "program": "dft", "energy_above_hull_meV_per_atom": 0, "magnetic_order": "none"}, "notes_on_the_results": {"notes": ["The conductivity would be 22% higher without four-phonon scattering, and 2% lower in the relaxation-time approximation.", "Our own correction for the longest sound waves, which phono3py's mesh samples poorly, gives 13% of the conductivity.", "Tunnelling isn't calculated again for the mean values without four-phonon scattering, with one isotope of each element and in grains, but is held at 0.30 W/(m K).", "By the fitted force constants, the lowest optical mode at Γ is 35 cm⁻¹, moving the atoms mostly along b, with 75% of its kinetic energy on Sr (44% on Sr1 and 31% on Sr2) and 21% on N (12% on N1); and the lowest mode of the waves that double the cell, at q = (0, 0, 1/2), is 20 cm⁻¹, moving the atoms mostly along b, with 75% of its kinetic energy on Sr (40% on Sr1 and 36% on Sr2) and 15% on N. Under 40 cm⁻¹ the fit can be off by tens of cm⁻¹, and can hide a weak instability.", "A separate calculation of its harmonic spectrum, by frozen waves, found no imaginary mode at its own wavevectors."]}, "run_times": {"this_property": ["Drawing of randomly displaced supercells: 2 s on 4 vCPUs (AMD EPYC).", "r²SCAN single point, 62 runs: from 9 s (120 atoms, 1 k-point) to 43 s (120 atoms, 2×2×2 k-mesh) on 16 vCPUs, summing to 17 min.", "r²SCAN DFPT permittivity and Born charges with their ground state (24 atoms, 24 k-points, further k-points of its own for the field's response): 21 s on 16 vCPUs (AMD EPYC).", "phono3py and FourPhonon, phonon Boltzmann transport with three-phonon scattering and randomly sampled four-phonon processes, after a fit of force constants to given forces (24 atoms, 275 three-phonon q-points): 4.8 min on 16 vCPUs (AMD EPYC).", "Together these used 6.0 vCPU-hours."]}}